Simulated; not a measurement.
{"formula": "LaMg2Ni2", "space_group": "I4/mmm", "property": "Bader charges", "method": {"name": "r²SCAN, with Bader's analysis of the density", "program": "our DFT code", "known_error": "In our tests on over 100 crystals, our DFT code's and VASP's mean charges of an element differed by 0.01 e in the median, and by about 0.3 e at most, in perchlorates, where our DFT code's match a calculation with all the electrons."}, "notes": ["A Bader charge is not an oxidation state: in a salt it's usually smaller, and in an alloy it also counts how the atoms share the space.", "Our own script averages the atoms' charges, and gives any maximum of the density on a bond between two like atoms of a non-metal or metalloid to those atoms.", "Electrons between the atoms, as in an electride, count as an atom's unless the density has a maximum there."], "values": {"mean_charges_e": {"La": 1.37, "Mg": 1.36, "Ni": -2.05}, "mean_basin_volumes_Å3": {"La": 23.3, "Mg": 7.7, "Ni": 29.4}}, "structure": {"cell": {"a": 4.078, "c": 11.72}, "sites": [["La", "2a", 0, 0, 0], ["Mg", "4d", 0, 0.5, 0.25], ["Ni", "4e", 0, 0, 0.4]], "relaxed_in": "r²SCAN", "starting_structure": "a calculated one from the Alexandria database"}, "ground_state": {"method": "r²SCAN", "program": "our DFT code", "energy_above_hull_meV_per_atom": 46, "magnetic_order": "none"}, "notes_on_the_results": {"notes": ["The remaining notes are on the crystal's structure and ground state.", "Another structure of this formula, one from Alexandria in space group C2/m, lies 34 meV per atom below the crystal."]}, "run_times": {"this_property": ["Our DFT code, r²SCAN single point with Bader charges (5 atoms, 864 k-points): 30 s on 4 vCPUs (Intel Xeon)."]}}